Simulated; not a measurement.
{"formula": "CsNdS2", "space_group": "R-3m", "property": "lattice thermal conductivity", "of": {"temperature_K": 600}, "method": {"name": "the phonons' Boltzmann equation with three-phonon, four-phonon and isotope scattering, and wave-like tunnelling between branches, on forces from r²SCAN+rVV10", "program": "Our DFT code, phono3py 4.13 and FourPhonon 1.3, with our own scripts for the force constants", "known_error": "In our tests near 300 K, some in PBEsol, crystals that were too anharmonic for this method or had imaginary modes came out at 0.3 to 4 times the measured value."}, "notes": ["The crystal is taken as perfectly ordered, and any mixing of its elements on one kind of site, as in a solid solution, would usually lower the conductivity, and greatly if their masses differ widely.", "Wavevectors q are in the reciprocal axes of the conventional cell.", "Our tests of these vibrations against measurement had no crystal with a partly filled 4f shell in the core.", "The remaining notes are on the crystal's structure and ground state.", "Nd is calculated as trivalent, with its 4f electrons held in the core, so their moment and levels are left out. Its PAW file is pslibrary's, regenerated with an added f projector that was set by agreement with VASP.", "The gap in r²SCAN+rVV10 is usually too narrow, but the 4f levels that are left out, above all Pr's and Tb's, can really lie inside a wide gap, and make the real one narrower still."], "caution": "Some of these results are doubtful; see the notes after them.", "structure": {"cell": {"a": 4.206, "c": 24.178}, "sites": [["Cs", "3a", 0, 0, 0], ["Nd", "3b", 0, 0, 0.5], ["S", "6c", 0, 0, 0.2296]], "relaxed_in": "r²SCAN+rVV10", "starting_structure": "a calculated one from the Materials Project"}, "values": {"conductivity_W_per_m_K": null}, "ground_state": {"method": "r²SCAN+rVV10", "program": "our DFT code", "energy_above_hull_meV_per_atom": 0, "magnetic_order_without_4f_moments": "none"}, "notes_on_the_results": {"notes": ["The conductivity isn't settled, since in displacements as large as thermal motion's at 600 K the cubic forces are 31.1% of the harmonic ones, and we trust force constants of the lattice at rest only up to 30%. Its phonons' widths are on average 4.1% of their frequencies. The fitted force constants give no imaginary phonon.", "The solution itself came to 1.59 W/(m K), as a mean over directions. That and the figures below may be far off, and count as no values. In our tests, crystals that were too anharmonic mostly came out at 0.4 to 0.9 times their measured conductivities, but CuI at 4 times. The force constants were fitted to the forces in 108 randomly displaced supercells, with Born charges found by perturbation theory in our DFT code with r²SCAN.", "By direction, the solution came to 1.76 W/(m K) in the plane of a and b, and 1.24 along c.", "The heat capacity is 1.32 MJ/(m³ K). In displacements as large as classical thermal motion's, the cubic forces are 31% of the harmonic ones. The strongest bonds set that figure, which says little of a loosely held atom. Over all the modes, most of which carry little heat, the phonons' widths are on average 4.1% of their frequencies. Four-phonon collisions make 18% of the scattering of those that carry the heat.", "Half of the heat is carried by phonons below 47 cm⁻¹, and nine tenths below 111, in a spectrum that reaches 284 and whose widest gap runs from 143 to 165. Half is carried by free paths of over 9.7 nm, in modes that hold 2.8% of the heat capacity. Half is carried by phonons that are faster than 2.0 km/s, and half by those that live longer than 5.2 ps. These medians follow whichever modes still carry the heat, so more scattering can raise them.", "By frequency, in steps of 20 cm⁻¹ from zero, the shares of the heat are 14, 26, 22, 12, 10, 7, 3, 0 and 0%, with 5% above 180. By branch, counted from the lowest at each wavevector, the first 6 carry 24, 22, 18, 6, 17 and 8%, and the other 6 together 5%.", "These are the 8 modes with the largest shares of the heat on this mesh of 3,969 wavevectors, each with its number of equivalent wavevectors, its frequency, speed and lifetime, and their joint share: branch 3 at q = (1/21, 0, 0), ×6, 18 cm⁻¹, 4.2 km/s, 26 ps, 2.7%; branch 2 at q = (1/21, 0, 1/3), ×6, 16 cm⁻¹, 2.5 km/s, 65 ps, 2.3%; branch 3 at q = (0, 0, 1/3), ×2, 19 cm⁻¹, 4.2 km/s, 53 ps, 2.2%; branch 1 at q = (0, 1/21, 1/3), ×6, 16 cm⁻¹, 2.5 km/s, 58 ps, 2.0%; branch 2 at q = (1/21, 0, 0), ×6, 11 cm⁻¹, 2.5 km/s, 40 ps, 1.6%; branch 3 at q = (0, 1/21, 1/3), ×6, 24 cm⁻¹, 3.8 km/s, 18 ps, 1.5%; branch 1 at q = (1/21, 0, 1/3), ×6, 13 cm⁻¹, 1.9 km/s, 65 ps, 1.4%; branch 1 at q = (1/21, 1/21, 1/3), ×12, 20 cm⁻¹, 2.5 km/s, 20 ps, 1.2%. The modes nearest Γ also stand for the longer waves that the mesh misses, so their shares, and those of the lowest frequencies, depend on the mesh. The four-phonon rates are sampled at random, so the lifetime and share of a mode that is scattered mostly that way can be far off.", "It would be 28% higher without four-phonon scattering, the same with one isotope of each element, and 3% lower by relaxation times, which treat every collision as resisting the flow. Tunnelling between modes gives 6% of it, or 0.09 W/(m K), which is left out of the shares of the heat above. Our own correction for the longest sound waves, which phono3py's mesh samples poorly, gives 7% of the conductivity. In grains of 100 nm, whose walls scatter every phonon, it is 1.31 W/(m K), or 82% as much. That includes 0.09 W/(m K) of tunnelling, which was calculated again with the walls' scattering added to the modes' widths. Of the heat in those grains, tunnelling aside, half is carried below 55 cm⁻¹ and nine tenths below 118, and the lowest three branches carry 57%. With tunnelling, the conductivity within such a grain is 1.51 W/(m K) along a, 1.51 along b and 0.92 along c. Tunnelling isn't calculated again for the mean values without four-phonon scattering and with one isotope of each element, but is held at 0.09 W/(m K).", "By the fitted force constants, the lowest optical mode at Γ is 59 cm⁻¹, moving the atoms mostly perpendicular to c, with 60% of its kinetic energy on Cs and 34% on Nd; and the lowest mode of the waves that double the cell, at q = (0, 0, 3/2), is 39 cm⁻¹, moving the atoms mostly perpendicular to c, with 77% of its kinetic energy on Nd and 23% on S. Under 40 cm⁻¹ the fit can be off by tens of cm⁻¹, and can hide a weak instability. A mode can be low because its atoms are heavy, so these shares needn't show which atom is held most loosely.", "At 600 K its phonons are strongly damped. Heat then also shifts their frequencies, which is left out, and can change the value by a third or more. The 4f levels of Nd, which scatter phonons and hold heat in a real crystal, are left out.", "A separate calculation of its harmonic spectrum, by frozen waves, found no imaginary mode at its own wavevectors."]}, "run_times": {"this_property": ["Drawing of randomly displaced supercells: 1 s on 4 vCPUs (AMD EPYC).", "Our DFT code, r²SCAN+rVV10 single point, 56 runs: from 6 s (32 atoms, 6 k-points) to 22 s (32 atoms, 24 k-points) on 16 vCPUs (AMD EPYC), summing to 9.8 min.", "Our DFT code, r²SCAN+rVV10 single point, 56 runs: from 6 s (16 atoms, 2×2×2 k-mesh) to 22 s (24 atoms, 8 k-points) on 4 vCPUs (AMD EPYC), summing to 12 min.", "Our DFT code, r²SCAN DFPT permittivity and Born charges with their ground state (4 atoms, 196 k-points, 256-point k-mesh for the field's response in a reduced basis, 672-point k-mesh for the sum of the electric susceptibility): 2.0 min on 4 vCPUs (AMD EPYC).", "phono3py and FourPhonon, phonon Boltzmann transport with three-phonon scattering and randomly sampled four-phonon processes, after a fit of force constants to given forces (4 atoms, 3,969 three-phonon q-points): 4.7 min on 16 vCPUs (AMD EPYC).", "Together these used 4.8 vCPU-hours."]}}